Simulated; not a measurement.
{"formula": "(H3O)CdCl3", "space_group": "Pnma", "property": "electronic permittivity and Born charges", "method": {"name": "HSE06 perturbation theory, with the ions held, on the structure from r²SCAN+rVV10", "program": "dft", "known_error": "In our tests of HSE06 on 19 crystals without moments, the electronic permittivity was typically 2% from the measured one, and at worst 35% too low, but no tested crystal was molecular or hydrogen-bonded."}, "notes": ["The indices and the reflectance, at normal incidence, hold well below the gap and above the vibrations, and the polarisability is by Clausius and Mossotti's relation. A single permittivity is a mean over directions, and the single index and the reflectance follow from the mean electronic permittivity. The principal indices are listed lowest first, and the birefringence is their spread.", "Tensors have x along a and y in the plane of a and b, and a Born tensor is that of the atom at its site's listed position, with a row for each direction of the field. An element's sites are numbered in the structure's order.", "The structure's stability wasn't tested in HSE06.", "The remaining notes are on the crystal's structure and ground state.", "The gap in r²SCAN+rVV10 is typically 20 to 30% too narrow, by our tests."], "caution": "The crystal's structure or ground state is in some doubt; see the notes after the results.", "values": {"electronic_permittivity": 2.86, "refractive_index": 1.69, "principal_refractive_indices": [1.655, 1.687, 1.732], "birefringence": 0.077, "reflectance_below_the_gap": 0.066, "electronic_polarisability_Å3_per_formula_unit": 12.1, "electronic_permittivity_tensor": [[2.84, 0, 0], [0, 3.0, 0], [0, 0, 2.74]], "born_charges_e": [{"site": "Cd", "mean": 2.33, "tensor": [[2.28, 0, 0.21], [0, 2.74, 0], [0.19, 0, 1.99]]}, {"site": "O", "mean": -1.23, "tensor": [[-1.04, 0, -0.23], [0, -1.41, 0], [-0.42, 0, -1.24]]}, {"site": "H1", "mean": 0.79, "tensor": [[0.42, 0, 0.11], [0, 0.29, 0], [0.09, 0, 1.66]]}, {"site": "H2", "mean": 0.81, "tensor": [[0.95, -0.64, -0.03], [-0.69, 1.1, 0.2], [-0.22, 0.35, 0.38]]}, {"site": "Cl1", "mean": -1.25, "tensor": [[-1.2, 0, -0.16], [0, -1.15, 0], [-0.26, 0, -1.42]]}, {"site": "Cl2", "mean": -1.13, "tensor": [[-1.04, 0, -0.26], [0, -1.57, 0], [-0.22, 0, -0.76]]}, {"site": "Cl3", "mean": -1.14, "tensor": [[-1.33, 0, -0.23], [0, -1.11, 0], [-0.42, 0, -0.99]]}]}, "structure": {"cell": {"a": 8.803, "b": 4.044, "c": 14.829}, "sites": [["Cd", "4c", 0.2025, 0.25, 0.026], ["O", "4c", 0.4505, 0.25, 0.799], ["H", "4c", 0.4374, 0.25, 0.7321], ["H", "8d", 0.0197, 0.0546, 0.6883], ["Cl", "4c", -0.0153, 0.25, 0.9031], ["Cl", "4c", 0.1566, 0.25, 0.4635], ["Cl", "4c", 0.3108, 0.25, 0.1891]], "relaxed_in": "r²SCAN+rVV10", "starting_structure": "a calculated one from the Materials Project"}, "ground_state": {"method": "r²SCAN+rVV10", "program": "dft", "energy_above_hull_meV_per_atom": 26, "magnetic_order": "none"}, "notes_on_the_results": {"notes": ["The remaining notes are on the crystal's structure and ground state.", "The crystal's relaxation moved far from the starting structure."]}, "run_times": {"this_property": ["HSE06 single point (32 atoms, 6 k-points): 12 s on 16 vCPUs (Intel Xeon).", "HSE06 DFPT permittivity and Born charges with their ground state (32 atoms, 6 k-points, further k-points of its own for the field's response): 1.9 min on 16 vCPUs (Intel Xeon).", "Together these used 34 vCPU-minutes."]}}